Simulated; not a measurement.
{"formula": "CsTlPuSe3", "space_group": "P2_1/m", "property": "band gap", "method": {"name": "HSE06, without phonons or spin–orbit coupling", "program": "dft", "known_error": "We have no test on such magnets, and in our tests on four magnetic dioxides of actinides HSE06 missed the measured gap by 0.3 eV on average."}, "notes": ["Whether the gap is direct is judged in the zone of the magnetic cell, which is twice as large as the crystal's primitive cell and folds its bands.", "Spin–orbit coupling, which is left out, may narrow or close this gap.", "In our tests on 202 insulators with thallium, it took 0.15 eV off the gap in the median, and up to 1.0.", "HSE06 with spin–orbit coupling isn't set up here for magnets.", "The remaining notes are on the crystal's structure and ground state.", "A partly filled 5f shell has several states in r²SCAN, and a calculation can end in one that is up to 0.1 eV per atom above the lowest, with another gap and another ranking of the magnetic orders.", "r²SCAN puts the filled 5f levels of plutonium too high and the empty ones too low, so the real gap may be much wider than r²SCAN's.", "r²SCAN+rVV10 can choose the wrong magnetic order, or give one to a crystal that really has none."], "caution": "The crystal's structure or ground state is in some doubt; see the notes after the results.", "structure": {"cell": {"a": 8.907, "b": 4.319, "c": 10.327, "beta": 96.81}, "sites": [["Cs", "2e", 0.089, 0.25, 0.1851], ["Tl", "2e", 0.7484, 0.25, 0.5075], ["Pu", "2e", 0.4142, 0.25, 0.8286], ["Se", "2e", 0.15, 0.25, 0.6681], ["Se", "2e", 0.4766, 0.25, 0.3098], ["Se", "2e", 0.6871, 0.25, 0.014]], "relaxed_in": "r²SCAN+rVV10", "starting_structure": "a calculated one from the Alexandria database"}, "values": {"band_gap_eV": 0.89, "gap_type": "indirect", "least_direct_gap_eV": 0.97, "band_gap_with_spin_orbit_eV": null}, "ground_state": {"method": "r²SCAN+rVV10", "program": "dft", "energy_above_hull_meV_per_atom": 26, "band_gap_eV": 0.37, "magnetic_order": "antiferromagnetic"}, "notes_on_the_results": {"notes": ["The remaining notes are on the crystal's structure and ground state.", "The ground state's moments on plutonium are the spins alone, without the orbital moments that spin–orbit coupling brings. The real moments on plutonium, and their order, may be quite different, or they may vanish."]}, "run_times": {"this_property": ["HSE06 single point with band energies, 2 runs (24 atoms, 15 k-points, bands at 8 k-points, spin-polarised): 21 to 26 min each on 32 vCPUs (Intel Xeon).", "PBEsol+U single point (24 atoms, 6 k-points, spin-polarised): 79 s on 4 vCPUs (Intel Xeon).", "PBEsol+U single point (24 atoms, 6 k-points, spin-polarised): 2.9 min on 16 vCPUs (Intel Xeon).", "PBEsol+U search for the lowest filling of the orbitals (24 atoms, 6 k-points, spin-polarised, light settings): 13 min on 4 vCPUs (Intel Xeon).", "Together these used 27 vCPU-hours."]}}